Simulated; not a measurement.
{"formula": "MgCdTe2", "space_group": "I-42d", "property": "surface energy and band edges", "of": {"face": "(0 0 1)", "terminations": ["Mg (out of MgCd), with 2 Te at 1.62 Å beneath it as cut", "Cd (out of MgCd), with 2 Te at 1.62 Å beneath it as cut"]}, "method": {"name": "r²SCAN+rVV10 on a slab, with HSE06 for the band edges that are marked so", "program": "dft", "known_error": "In our tests on ten faces, ionisation energies were on average 0.4 eV off in HSE06 and 0.8 in r²SCAN, and up to 1.1 and 1.7 too low (MgO), and seven faces' affinities 0.3 and 0.4 eV off on average, and up to 0.9 and 1.2; the surface energy is untested."}, "notes": ["The band edges are the crystal's own, and leave out the face's states in the gap, which either side may hold.", "The cut shares one plane's atoms unevenly between the two sides, and a face that ends in a whole plane can have very different values.", "The cut breaks 4.8 Cd–Te (2.83 Å) and 4.8 Mg–Te (2.78 Å) bonds per nm², for the two new faces together.", "The slab's two sides differ, so its energy and stress are their means, and any pair of numbers is in the order of the terminations.", "The slab is bare and stoichiometric. A learned potential (PET-OMat) chose its cut and starting positions, from which r²SCAN+rVV10 relaxed it, with its middle held. A reconstruction may have been missed.", "The remaining notes are on the crystal's structure and ground state.", "The gap in r²SCAN+rVV10 is typically 20 to 30% too narrow, by our tests.", "With spin–orbit coupling a gap in r²SCAN+rVV10 is usually too narrow, so it needn't be nearer the real one than the gap without."], "caution": "Some of these results are doubtful; see the notes after them.", "values": {"mean_surface_energy_J_per_m2": 0.54, "ionisation_energy_eV": [6.79, 5.7], "electron_affinity_eV": [4.67, 3.58], "ionisation_energy_hse06_eV": [7.02, 5.89], "electron_affinity_hse06_eV": [4.57, 3.44], "filled_surface_states_above_valence_top_eV": 0.59, "mean_tensile_surface_stress_averaged_over_directions_N_per_m": -0.2, "outer_atoms_move_out_from_slab_middle_A": [{"Mg": -2.59}, {"Cd": -1.49}]}, "structure": {"cell": {"a": 6.471, "c": 12.977}, "sites": [["Mg", "4a", 0, 0, 0], ["Cd", "4b", 0, 0, 0.5], ["Te", "8d", 0.2441, 0.25, 0.125]], "relaxed_in": "r²SCAN+rVV10", "starting_structure": "a calculated one from the Materials Project", "slab": {"atoms": 24, "thickness_A": 19.5, "surface_cell": {"a": 6.47, "b": 6.47, "gamma": 90.0}}}, "ground_state": {"method": "r²SCAN+rVV10", "program": "dft", "energy_above_hull_meV_per_atom": 3, "magnetic_order": "none"}, "notes_on_the_results": {"notes": ["Relaxing moves Mg atoms by up to 2.6 Å, so the values are of a face that has rearranged, and may no longer end as it was cut.", "The values leave out spin–orbit coupling, which takes the crystal's gap from 2.12 to 1.86 eV, and can move both band edges."]}, "run_times": {"this_property": ["The learned potential PET-OMat, first guess at the structure, which DFT may not use (8 atoms): 10 s on 4 vCPUs (Intel Xeon).", "The learned potential PET-OMat, screening and relaxations of candidate slabs, 3 runs (at most 128 atoms): from 31 s (1 face) to 2.9 min (13 faces) on 16 vCPUs (Intel Xeon), summing to 4.0 min.", "r²SCAN+rVV10 relaxation in a fixed cell, 6 runs (cell with vacuum): from 16 s (16 atoms, 9 k-points, 6 steps) to 68 s (64 atoms, 3 k-points, 5 steps) on 16 vCPUs (AMD EPYC), summing to 3.7 min.", "r²SCAN+rVV10 single point, 6 runs (cell with vacuum): from 14 s (24 atoms, 16 k-points) to 76 s (64 atoms, 8 k-points) on 16 vCPUs (AMD EPYC), summing to 3.4 min.", "r²SCAN+rVV10 single point, 7 runs: from 6 s (8 atoms, 4×4×4 k-mesh) to 29 s (40 atoms, 2 k-points, cell with vacuum) on 4 vCPUs (AMD EPYC), summing to 1.9 min.", "r²SCAN+rVV10 single point with band energies, 3 runs (cell with vacuum): from 29 s (24 atoms, 16 k-points, bands at 20 k-points) to 2.4 min (64 atoms, 8 k-points, bands at 10 k-points) on 16 vCPUs (AMD EPYC), summing to 4.3 min.", "r²SCAN+rVV10 single point with band energies (8 atoms, 32 k-points, bands at 1 k-point): 8 s on 4 vCPUs (AMD EPYC).", "HSE06 single point (8 atoms, 32 k-points): 13 s on 16 vCPUs (AMD EPYC).", "HSE06 single point, 2 runs (4 k-points, cell with vacuum): 2.8 min (16 atoms) and 4.7 min (24 atoms) on 16 vCPUs (AMD EPYC).", "HSE06 single point (40 atoms, 2 k-points, cell with vacuum): 10 min on 32 vCPUs (AMD EPYC).", "Together these used 12 vCPU-hours.", "These runs were for 3 cuts of its faces together."]}}